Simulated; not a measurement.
{"formula": "C10H16Br6In2P2", "space_group": "Pm", "property": "electric field gradients and quadrupole couplings", "method": {"name": "r²SCAN+rVV10", "program": "dft", "known_error": "In our tests on 74 crystals, 83 quadrupole couplings of various elements lay typically 10% from the measured ones, and within 25% four times in five, though small ones can be far off."}, "notes": ["The gradients are for atoms at rest. Vzz is the tensor's principal value of largest size. A coupling is the size of eQVzz/h, for the isotope's tabulated quadrupole moment Q (Stone, IAEA, INDC(NDS)-0833, 2021). A site's number counts its element's sites in the structure's order.", "Spin–orbit coupling is left out, which can move the gradients at and beside In. In our tests it moved some heavy elements' by next to nothing, and Bi's in Bi₂Se₃ by over half.", "Our tests had no ²H. Where water or a CH₃, NH₃ or NH₄ group turns, a measured coupling is an average, and can be far smaller.", "The remaining notes are on the crystal's structure and ground state.", "In a crystal of molecules, the gap in r²SCAN+rVV10 was typically 35 to 45% narrower than by G₀W₀ in our tests."], "caution": "Some of these results are doubtful; see the notes after them.", "structure": {"cell": {"a": 6.992, "b": 10.488, "c": 7.943, "beta": 95.79}, "sites": [["In", "1a", 0.003, 0, 0.0015], ["In", "1b", 0.1297, 0.5, 0.2879], ["C", "2c", 0.3987, 0.0662, 0.4438], ["C", "2c", 0.5323, 0.1324, 0.5509], ["C", "2c", 0.6664, 0.0672, 0.6617], ["C", "2c", 0.6953, 0.2883, 0.8861], ["C", "2c", 0.9921, 0.2383, 0.6629], ["P", "2c", 0.8328, 0.1633, 0.7986], ["H", "2c", 0.077, 0.1658, 0.6059], ["H", "2c", 0.0884, 0.3028, 0.7383], ["H", "2c", 0.2961, 0.1184, 0.3588], ["H", "2c", 0.5313, 0.2358, 0.5475], ["H", "2c", 0.5865, 0.2467, 0.9585], ["H", "2c", 0.6257, 0.3482, 0.7853], ["H", "2c", 0.793, 0.346, 0.9705], ["H", "2c", 0.9078, 0.2917, 0.5631], ["Br", "1a", 0.3536, 0, 0.9618], ["Br", "1a", 0.8874, 0, 0.2865], ["Br", "1b", 0.3269, 0.5, 0.5724], ["Br", "1b", 0.7764, 0.5, 0.3245], ["Br", "2c", 0.2128, 0.3089, 0.1166]], "relaxed_in": "r²SCAN+rVV10", "starting_structure": "a measured one from the Crystallography Open Database"}, "values": {"sites": {"In1": {"Vzz_1e21_V_per_m2": -4.05, "asymmetry": 0.23, "isotope": "115In", "quadrupole_coupling_size_MHz": 75.7, "highest_NQR_line_MHz": 12.6}, "In2": {"Vzz_1e21_V_per_m2": 1.32, "asymmetry": 0.88, "isotope": "115In", "quadrupole_coupling_size_MHz": 24.7, "highest_NQR_line_MHz": 3.85}, "C1": {"Vzz_1e21_V_per_m2": 3.64, "asymmetry": 0.05}, "C2": {"Vzz_1e21_V_per_m2": 3.07, "asymmetry": 0.19}, "C3": {"Vzz_1e21_V_per_m2": 1.84, "asymmetry": 0.77}, "C4": {"Vzz_1e21_V_per_m2": 1.42, "asymmetry": 0.15}, "C5": {"Vzz_1e21_V_per_m2": 1.35, "asymmetry": 0.15}, "P": {"Vzz_1e21_V_per_m2": -5.36, "asymmetry": 0.42}, "H1": {"Vzz_1e21_V_per_m2": 2.8, "asymmetry": 0.03, "isotope": "2H", "quadrupole_coupling_size_MHz": 0.193, "highest_NQR_line_MHz": 0.146}, "H2": {"Vzz_1e21_V_per_m2": 2.76, "asymmetry": 0.01, "isotope": "2H", "quadrupole_coupling_size_MHz": 0.191, "highest_NQR_line_MHz": 0.144}, "H3": {"Vzz_1e21_V_per_m2": 2.82, "asymmetry": 0.05, "isotope": "2H", "quadrupole_coupling_size_MHz": 0.195, "highest_NQR_line_MHz": 0.149}, "H4": {"Vzz_1e21_V_per_m2": 2.8, "asymmetry": 0.08, "isotope": "2H", "quadrupole_coupling_size_MHz": 0.194, "highest_NQR_line_MHz": 0.149}, "H5": {"Vzz_1e21_V_per_m2": 2.76, "asymmetry": 0.02, "isotope": "2H", "quadrupole_coupling_size_MHz": 0.191, "highest_NQR_line_MHz": 0.144}, "H6": {"Vzz_1e21_V_per_m2": 2.77, "asymmetry": 0.02, "isotope": "2H", "quadrupole_coupling_size_MHz": 0.192, "highest_NQR_line_MHz": 0.145}, "H7": {"Vzz_1e21_V_per_m2": 2.79, "asymmetry": 0.02, "isotope": "2H", "quadrupole_coupling_size_MHz": 0.193, "highest_NQR_line_MHz": 0.145}, "H8": {"Vzz_1e21_V_per_m2": 2.72, "asymmetry": 0.03, "isotope": "2H", "quadrupole_coupling_size_MHz": 0.188, "highest_NQR_line_MHz": 0.142}, "Br1": {"Vzz_1e21_V_per_m2": 39.4, "asymmetry": 0.01, "Vzz_axis": "towards a neighbouring In", "isotope": "79Br", "quadrupole_coupling_size_MHz": 294, "highest_NQR_line_MHz": 147}, "Br2": {"Vzz_1e21_V_per_m2": 41.1, "asymmetry": 0.02, "Vzz_axis": "towards a neighbouring In", "isotope": "79Br", "quadrupole_coupling_size_MHz": 307, "highest_NQR_line_MHz": 153}, "Br3": {"Vzz_1e21_V_per_m2": 36.8, "asymmetry": 0.07, "Vzz_axis": "towards a neighbouring In", "isotope": "79Br", "quadrupole_coupling_size_MHz": 275, "highest_NQR_line_MHz": 138}, "Br4": {"Vzz_1e21_V_per_m2": 37.0, "asymmetry": 0.01, "Vzz_axis": "towards a neighbouring In", "isotope": "79Br", "quadrupole_coupling_size_MHz": 276, "highest_NQR_line_MHz": 138}, "Br5": {"Vzz_1e21_V_per_m2": 34.8, "asymmetry": 0.05, "Vzz_axis": "towards a neighbouring In", "isotope": "79Br", "quadrupole_coupling_size_MHz": 260, "highest_NQR_line_MHz": 130}}}, "ground_state": {"method": "r²SCAN+rVV10", "program": "dft", "energy_above_hull_meV_per_atom": 64, "magnetic_order": "none"}, "notes_on_the_results": {"notes": ["By Löwdin's projections, Br1's p orbital along the axis of Vzz holds 1.58 electrons, and the two across it 1.92 each on average; Br2's p orbital along the axis of Vzz holds 1.56 electrons, and the two across it 1.92 each on average; Br4's p orbital along the axis of Vzz holds 1.59 electrons, and the two across it 1.92 each on average. These counts move charge from anions to cations, so they compare only between sites with like neighbours, and to about 0.03 electron. In our tests such counts followed large changes of a gradient, but not always those of about 10%.", "Where the asymmetry is near 1, Vzz's sign and axis say little."]}, "run_times": {"this_property": ["r²SCAN+rVV10 single point with electric field gradients (36 atoms, 72 k-points): 21 s on 16 vCPUs (AMD EPYC).", "r²SCAN+rVV10 single point (36 atoms, 72 k-points): 28 s on 16 vCPUs (AMD EPYC).", "Together these used 13 vCPU-minutes."]}}